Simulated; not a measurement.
{"conductor": "TiSi2 (C49)", "space_group": "Cmcm (63)", "shape": "a free-standing wire along [001]", "atoms_in_the_bare_cut's_repeat": "Ti4Si8", "nominal_diameter_nm_at_r²SCAN's_lattice": 0.78, "series": ["The wires of TiSi2 (C49) along [001]", "Conductors' bare wires of about 0.8 nm in diameter"], "about": "The ballistic conductance counts the channels that are open along the current, with the atoms at rest. It's the most that this perfect periodic structure could pass, with ideal contacts, and isn't a resistivity: a real line conducts far less once it's longer than a mean free path, and roughness can scatter its surface's states most.", "method": "Plane-wave PAW DFT in VASP, in r²SCAN, PBEsol and RPBE, at 450 eV, with the datasets Si and Ti_pv, about 11 Å of vacuum and no dipole correction. The structure is r²SCAN's, and in PBEsol and RPBE it's scaled evenly to that method's own bulk volume, without being relaxed again. The self-consistent run, which gives the work function, has a Gaussian smearing of 0.06 eV, and k-points that span 60 Å or more. In its fixed potential we took the bands and their slopes at 72 k-points in r²SCAN, on a mesh that is 4 times as fine near the Fermi level. Our own script then continued each level linearly across its cell of that mesh, found the chemical potential at 300 K, and averaged the number of open channels over the electrons' energies. The bulk's values are calculated likewise, along the same direction. The nominal diameter and cross-section are those of a cylinder that holds the conductor's atoms at the bulk's mean volume for an atom. The excess energy is at 0 K, over as much of the bulk crystal as its atoms make. 1 fΩ m² is 10⁻¹⁵ Ω m², and one quantum is 77.5 µS.", "structure_found_by": "Of the round cuts of about this diameter through the crystal, we took the one that breaks the fewest bonds for its girth and keeps near the formula, by a count of bonds and not by DFT. It keeps r²SCAN's bulk lattice along its axis, in the shortest repeat. PBEsol relaxed all its atoms, both as cut and from a shaken start with no symmetry. The shaken one ended no lower, to within 5 meV, so r²SCAN then relaxed the other. Longer repeats and other packings weren't searched, so it needn't be the lowest form, and a real wire might reconstruct or break up. r²SCAN's relaxation has 0.1 eV of smearing, and k-points that span 80 Å or more. With those it also tried a start with parallel moments and one with mixed signs. The cell is 0.148 eV lower with moments, so it was relaxed again with them, and the other methods start from those. Each method's final run also started from larger moments, whose state is taken, with no further relaxation, if it's over 3 meV lower. r²SCAN was also searched again with its final run's settings, from parallel and mixed moments, and the lowest settled state is taken if it's over 3 meV lower, in that method alone and with no further relaxation. Another magnetic order may be lower still.", "tests": "Our sums gave free electrons' exact conductance within 1% in one, two and three dimensions, but they can miscount at a node or a small gap, usually upwards, unless the mesh there is very fine. Several metals' bulk conductances are within about 1% of those that a second code, our DFT code, gave by another method, and CoSi's and CuAl2's within 3%. A finer mesh moved most tested bulks' by at most about 1%. In six wires, of Cu, Ru, Mo, NiAl, CoSi and NbAs, a cutoff of 600 eV, 5 Å more vacuum or denser k-points in the self-consistent run moved r²SCAN's conductance by at most 1.3%, its excess energy by 0.2% and its work function by 0.09 eV (2%). Two other settings matter more. ", "lab_check": "The conductance hasn't been checked against measurements. The work functions missed our check, on 24 clean faces of ten elements, in films of 1.5 nm or more, against Derry, Kern and Worth's recommended values (as arXiv:1902.07811 quotes them). On average r²SCAN's were 0.28 eV (5.9%) off, PBEsol's 0.20 eV (4.2%) and RPBE's 0.41 eV (8.7%), mostly too low, where our mark was 5%. Their changes between faces were 38 to 43% off, against a mark of 35%, though about 89% had the right sign.", "doubts": ["Some of these results are doubtful; see the notes after them."], "results": {"r²SCAN": {"ballistic_conductance_along": {"[001]": {"in_quanta_of_2e2_over_h": 2.86, "per_area_of_the_cross_section_per_fOhm_m2": 0.464, "the_bulk's_per_fOhm_m2": 0.375, "over_the_bulk's": 1.24, "quanta_with_the_chemical_potential_shifted_by_eV": {"-0.2": 3.23, "-0.1": 3.07, "+0.1": 2.07, "+0.2": 1.68}, "percent_in_the_up_spin": 64, "conductivity_over_the_bulk's_if_all_states_had_one_lifetime": 0.818}}, "density_of_states_at_the_chemical_potential_per_eV_and_atom_of_the_conductor": 0.523, "the_bulk's_density_of_states": 0.249, "work_function_eV": 4.05, "excess_energy_eV_per_atom": 0.947, "excess_energy_per_nominal_surface_J_m2": 2.08, "moments_in_the_atoms'_spheres_muB": {"least": -0.12, "most": 0.95, "sum": 1.43}}, "PBEsol": {"lengths_scaled_by": 0.994, "ballistic_conductance_along": {"[001]": {"in_quanta_of_2e2_over_h": 2.98, "per_area_of_the_cross_section_per_fOhm_m2": 0.49, "the_bulk's_per_fOhm_m2": 0.383, "over_the_bulk's": 1.28, "quanta_with_the_chemical_potential_shifted_by_eV": {"-0.2": 3.52, "-0.1": 3.53, "+0.1": 3.17, "+0.2": 3.44}, "percent_in_the_up_spin": 70, "conductivity_over_the_bulk's_if_all_states_had_one_lifetime": 0.799}}, "density_of_states_at_the_chemical_potential_per_eV_and_atom_of_the_conductor": 0.75, "the_bulk's_density_of_states": 0.263, "work_function_eV": 4.05, "excess_energy_eV_per_atom": 1.024, "excess_energy_per_nominal_surface_J_m2": 2.28, "moments_in_the_atoms'_spheres_muB": {"least": -0.04, "most": 0.8, "sum": 1.07}}, "RPBE": {"lengths_scaled_by": 1.0098, "ballistic_conductance_along": {"[001]": {"in_quanta_of_2e2_over_h": 3.09, "per_area_of_the_cross_section_per_fOhm_m2": 0.491, "the_bulk's_per_fOhm_m2": 0.366, "over_the_bulk's": 1.34, "quanta_with_the_chemical_potential_shifted_by_eV": {"-0.2": 3.64, "-0.1": 3.37, "+0.1": 2.56, "+0.2": 3.17}, "percent_in_the_up_spin": 70, "conductivity_over_the_bulk's_if_all_states_had_one_lifetime": 0.869}}, "density_of_states_at_the_chemical_potential_per_eV_and_atom_of_the_conductor": 0.807, "the_bulk's_density_of_states": 0.27, "work_function_eV": 3.93, "excess_energy_eV_per_atom": 0.833, "excess_energy_per_nominal_surface_J_m2": 1.8, "moments_in_the_atoms'_spheres_muB": {"least": -0.05, "most": 0.86, "sum": 1.19}}}, "agreement_on_the_conductance_per_area": {"[001]": {"range_across_methods_as_percent_of_their_mean": 6, "it_is": "above the bulk's in every method"}}, "inside_the_wire": {"about": "In r²SCAN. The shares of the conductance along [001] weigh each state by its projections on the atoms' spheres, which favour d orbitals.", "a_bond_joins_atoms_of_the_ideal_cut_within_A": 3.1, "percent_of_the_bulk's_bonds_lost": 31, "mean_change_in_a_bond's_length_percent": -1.1, "widest_distance_across_between_nuclei_A": 7.2, "percent_of_atoms_that_lost_a_bond": 92, "percent_of_the_conductance_on_those": 84}, "structure_in_r²SCAN": {"repeat_A": [[3.5662, 0.0, 0.0]], "currents'_directions": {"[001]": [1.0, 0.0, 0.0]}, "atoms_A": [["Ti", 2.675, 4.812, 7.964], ["Si", 0.892, 3.027, 7.3], ["Si", 0.892, 6.694, 7.715], ["Si", 0.892, 5.038, 10.026], ["Si", 2.675, 3.044, 5.772], ["Ti", 0.892, 4.993, 5.618], ["Si", 2.675, 3.168, 10.128], ["Si", 2.675, 6.838, 6.013], ["Si", 2.675, 6.699, 9.854], ["Ti", 2.675, 1.566, 8.21], ["Ti", 2.675, 8.401, 8.042], ["Si", 0.892, 1.521, 10.006]], "their_moments_muB": [0.03, -0.01, -0.04, -0.01, -0.02, 0.56, 0.01, -0.04, -0.01, 0.07, 0.95, -0.12]}, "notes_on_the_results": {"doubts": ["It has moments in r²SCAN, unlike the bulk in these runs. r²SCAN tends to overestimate a metal's moments, so they may be too large or spurious."]}, "run_times": ["r²SCAN relaxation of a bulk crystal, in VASP, 2 runs (6 atoms): 96 to 441 s each on 16 vCPUs (AMD EPYC, Intel Xeon).", "r²SCAN bands of a bulk crystal, in VASP (6 atoms): 3,177 s on 32 vCPUs (Intel Xeon).", "PBEsol relaxation of a bulk crystal, in VASP, 2 runs (6 atoms): 54 to 194 s each on 16 vCPUs (AMD EPYC, Intel Xeon).", "PBEsol bands of a bulk crystal, in VASP (6 atoms): 1,319 s on 32 vCPUs (Intel Xeon).", "RPBE relaxation of a bulk crystal, in VASP, 2 runs (6 atoms): 70 to 260 s each on 16 vCPUs (AMD EPYC, Intel Xeon).", "RPBE bands of a bulk crystal, in VASP (6 atoms): 2,417 s on 32 vCPUs (AMD EPYC).", "PBEsol relaxation of a wire, in VASP, 2 runs (12 atoms): 127 to 197 s each on 32 vCPUs (AMD EPYC, Intel Xeon).", "r²SCAN relaxation of a wire, in VASP, 2 runs (12 atoms): 364 to 649 s each on 32 vCPUs (AMD EPYC, Intel Xeon).", "r²SCAN single point of a wire, in VASP, 5 runs (12 atoms): 194 to 467 s each on 32 vCPUs (AMD EPYC, Intel Xeon).", "r²SCAN bands of a wire, in VASP (12 atoms): 1,111 s on 32 vCPUs (Intel Xeon).", "r²SCAN single point of a bulk crystal, in VASP (6 atoms): 249 s on 16 vCPUs (AMD EPYC).", "PBEsol bands of a wire, in VASP (12 atoms): 474 s on 32 vCPUs (Intel Xeon).", "PBEsol single point of a wire, in VASP (12 atoms): 66 s on 32 vCPUs (Intel Xeon).", "PBEsol single point of a bulk crystal, in VASP (6 atoms): 103 s on 16 vCPUs (AMD EPYC).", "RPBE bands of a wire, in VASP (12 atoms): 454 s on 32 vCPUs (AMD EPYC).", "RPBE single point of a wire, in VASP (12 atoms): 91 s on 32 vCPUs (Intel Xeon).", "RPBE single point of a bulk crystal, in VASP (6 atoms): 110 s on 16 vCPUs (Intel Xeon)."]}